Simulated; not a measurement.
{"what": "The passage of one Bi atom through monolayer 1T-PtS₂ with one S vacancy in the upper face.", "series": ["Metals through monolayer 1T-PtS₂ with one S vacancy in the upper face (the metal changes)", "Bi through openings in monolayer 1T-PtS₂ (the opening changes)", "Bi through sheets with one chalcogen vacancy in the upper face (the sheet changes)"], "method": "Plane-wave PAW DFT in our DFT code, with a smooth cutoff about 570 eV, Gaussian smearing of 0.01 eV, a dipole correction and a search for lower electronic states at each minimum and top. Structures, and every value that names no other method, are from r²SCAN+rVV10 on Γ alone, at its own lattice constant. The values of HSE06+rVV10, rev-vdW-DF2, RPBE are single points at those structures, and not their own minima or saddles. HSE06's rVV10 has our DFT code's own fitted damping. RPBE has no dispersion. Each value under energies includes the change that r²SCAN+rVV10 gave on a Γ-centred 3×3 k-mesh. The periodic cell is neutral, with one guest, and the sheet free-standing, with no substrate, metal film or field. Energies are static, with no zero-point or thermal terms, and with collinear spin and no spin–orbit coupling.", "search": "The learned potential PET-MAD-S 1.6 proposed the structures: it dropped the atom on up to ten spots of each face (or of one, where they're alike) and put it at 16 random places in the sheet, all within 2.6 Å of the defect's middle, and relaxed 6 ways through, of which 1 had its minima relaxed in DFT. The minima and tops given here were then relaxed in r²SCAN+rVV10, with every atom free and the cell fixed, the tops by a climbing elastic band. The atom was also dropped into the widest channel in r²SCAN+rVV10 itself. The path is the lowest over all those hops, which may be joined through copies by symmetry. Hops that looked far lower than the highest weren't climbed. No path was tried on which the atom stays behind in place of one of the sheet's, so a lower route may exist.", "lab_check": "The barriers are unchecked, as we found no measured one for a metal's passage through a known opening. Against related measurements, mostly on supported sheets or bulk crystals, r²SCAN+rVV10 missed two of our marks. Taking a top under the free atom's energy plus 0.3 eV as passable, it gave 4 of 5 reported outcomes (3 of them inferred with DFT's help), but not the only one that was blocked, Au at bilayer silica. For K on graphene it gave a binding 46% (0.46 eV) stronger, and a height just over 7% lower, than those on graphite, against marks of 25% and 7%. It met our marks on 6 bond lengths in graphene's holes (1.2% off on average; 4 are EXAFS fits of N-doped carbon powders) and on adatoms' sites and magnetism (5 of 6 right, but not Co's site).", "known_errors": "The search can miss a lower path or minimum. A second one, with other random starts and twice the effort, moved 5 of 58 random cases' barriers by over 0.1 eV: one down by 0.4 eV (53%), and four up by 8 to 14%. Another learned potential led DFT to a barrier over 0.1 eV lower in 2 of 27 (by 4 to 5%), and to such a deeper minimum in 1 of 28 (by 7% of its binding). Cells about twice as large moved 10 barriers by 0.05 eV on average (1.5% of their mean, but 45% of the smallest), and their binding energies by up to 7%, though the cases that depend most on the k-mesh weren't among them. In 4 cases VASP, on the same structures, differed by up to 0.02 eV in the barrier (at most 8%) and up to 0.13 eV in the binding energy (29% of that one).", "definitions": "A minimum counts if the guest has pulled none of the sheet's atoms from its place and lies within 3.4 Å of the defect's axis, or else only where no other was found. A landing is the lowest such one that an atom dropped from that side relaxed into, which can lie within the sheet, or at which the proposed paths stopped at over 1.8 Å from the middle on that side, if the way from there has the same top. A barrier is the path's top over that landing, so it leaves out the energy to get away again afterwards. The binding energy is the free atom's and the empty sheet's, less that of the deepest minimum that counts, which needn't lie on the path. A height is over the sheet's middle plane, as that lies about the atom. The solid metal is rhombohedral Bi.", "doubts": ["Some of these results are doubtful; see the notes after them."], "empty_sheet": {"cell": "Pt16S31", "unstrained_lattice_constant_A": 3.524, "faces_are_alike": false, "widest_straight_channel_radius_to_the_nuclei_A": 1.98, "cell_moment_muB": {"r²SCAN+rVV10": 0.0, "HSE06+rVV10": 0.0, "rev-vdW-DF2": 0.0, "RPBE": 0.0}, "highest_filled_and_lowest_empty_level_from_the_upper_vacuum_eV": {"r²SCAN+rVV10": [-6.29, -5.02], "HSE06+rVV10": [-6.51, -4.86]}, "about": "This is the lowest form that was found from starts near the plain cut. One whose atoms have hopped to other sites could be lower.", "largest_move_as_the_opening_relaxed_A": 0.09}, "free_atom_moment_muB": {"r²SCAN+rVV10": 3.0, "HSE06+rVV10": 3.0, "rev-vdW-DF2": 3.0, "RPBE": 3.0}, "energies": {"barrier_from_above_eV": {"r²SCAN+rVV10": 3.15, "HSE06+rVV10": 3.29, "rev-vdW-DF2": 2.84, "RPBE": 2.7}, "barrier_from_below_eV": {"r²SCAN+rVV10": 1.46, "HSE06+rVV10": 1.54, "rev-vdW-DF2": 1.36, "RPBE": 1.4}, "binding_energy_eV": {"r²SCAN+rVV10": 3.23, "HSE06+rVV10": 3.59, "rev-vdW-DF2": 3.23, "RPBE": 2.16}, "top_over_the_free_atom_eV": {"r²SCAN+rVV10": -0.08, "HSE06+rVV10": -0.3, "rev-vdW-DF2": -0.39, "RPBE": 0.53}, "deepest_minimum_over_the_solid_metal_eV": {"r²SCAN+rVV10": -0.68}, "top_over_the_solid_metal_eV": {"r²SCAN+rVV10": 2.47}, "deepest_minimum_over_an_adatom_on_the_perfect_sheet_eV": {"r²SCAN+rVV10": -2.55, "HSE06+rVV10": -2.7, "rev-vdW-DF2": -2.26, "RPBE": -2.09}, "top_over_an_adatom_on_the_perfect_sheet_eV": {"r²SCAN+rVV10": 0.6, "HSE06+rVV10": 0.6, "rev-vdW-DF2": 0.58, "RPBE": 0.61}}, "rates": {"about": "log₁₀ of the passages a second of an atom at the upper landing, by Arrhenius's law with an assumed, and not calculated, attempt frequency of 10¹³ per second. It leaves out getting away on the far side, and the atom's leaving by easier ways.", "at_100_C": {"r²SCAN+rVV10": -29.5, "HSE06+rVV10": -31.4, "rev-vdW-DF2": -25.4, "RPBE": -23.5, "spread_in_decades": 8.0}, "at_400_C": {"r²SCAN+rVV10": -10.6, "HSE06+rVV10": -11.6, "rev-vdW-DF2": -8.3, "RPBE": -7.2, "spread_in_decades": 4.4}}, "landing_from_above": {"nearest_neighbours_A": {"Pt": [2.69, 2.74, 2.77]}, "guest_hirshfeld_moment_muB": 0.18, "guest_bader_charge_e": 0.78, "largest_move_of_a_sheet_atom_A": 0.21, "cell_moment_muB": {"r²SCAN+rVV10": 1.0, "HSE06+rVV10": 1.0, "rev-vdW-DF2": 1.0, "RPBE": 1.0}, "highest_filled_and_lowest_empty_level_from_the_upper_vacuum_eV": {"r²SCAN+rVV10": [-5.84, -5.58], "HSE06+rVV10": [-6.13, -5.54]}}, "landing_from_below": {"nearest_neighbours_A": {"S": [2.51], "Pt": [2.75]}, "guest_hirshfeld_moment_muB": 0.47, "guest_bader_charge_e": 0.95, "sheet_bonds_opened": ["Pt–S from 2.40 to 3.42 Å"], "largest_move_of_a_sheet_atom_A": 0.88, "cell_moment_muB": {"r²SCAN+rVV10": 1.0, "HSE06+rVV10": 1.0, "rev-vdW-DF2": 1.0, "RPBE": 1.0}, "highest_filled_and_lowest_empty_level_from_the_upper_vacuum_eV": {"r²SCAN+rVV10": [-5.86, -5.34], "HSE06+rVV10": [-6.03, -5.21]}}, "structures": {"about": "Cartesian positions in Å, from r²SCAN+rVV10, of the guest and of 24 of the sheet's atoms about its way.", "cell": [[14.094, 0.0, 0.0], [-7.047, 12.206, 0.0], [0.0, 0.0, 16.0]], "empty": ["Pt -1.71 0.99 -0.07", "S -1.75 -1.01 -1.29", "Pt -3.51 4.05 0.02", "S -1.72 3.00 1.23", "S -3.53 2.04 -1.23", "Pt 0.00 -1.98 -0.07", "S 1.73 -2.99 1.23", "S 0.00 -4.08 -1.23", "Pt 1.71 0.99 -0.07", "S 3.46 -0.01 1.23", "S 1.75 -1.01 -1.29", "Pt 0.00 4.06 -0.02", "S 1.72 3.00 1.23", "S 0.00 2.02 -1.29", "S -1.77 5.08 -1.25", "Pt 3.51 -2.03 -0.02", "S 3.53 2.04 -1.23", "Pt -5.26 1.01 0.02", "S -3.46 -0.01 1.23", "S -5.28 -1.01 -1.25", "S -5.27 3.05 1.29", "Pt -3.51 -2.03 -0.02", "S -1.73 -2.99 1.23", "S -3.51 -4.07 -1.25"], "landing_from_above": ["Bi -0.03 0.04 1.84", "Pt -1.82 1.04 0.10", "S -1.73 -0.98 -1.15", "Pt -3.54 4.08 -0.02", "S -1.81 3.10 1.28", "S -3.60 2.08 -1.34", "Pt 0.03 -2.05 0.02", "S 1.80 -3.07 1.25", "S -0.01 -4.14 -1.30", "Pt 1.81 0.99 0.05", "S 3.58 -0.02 1.25", "S 1.76 -1.01 -1.20", "Pt -0.01 4.05 0.04", "S 1.77 3.05 1.29", "S -0.01 1.97 -1.12", "S -1.75 5.07 -1.24", "Pt 3.55 -2.04 -0.01", "S 3.58 2.09 -1.31", "Pt -5.31 1.03 -0.04", "S -3.60 0.01 1.27", "S -5.27 -1.02 -1.26", "S -5.30 3.06 1.21", "Pt -3.52 -2.02 0.02", "S -1.76 -3.05 1.27", "S -3.52 -4.06 -1.23"], "landing_from_below": ["Bi -2.19 1.26 -2.72", "Pt -1.58 0.91 -0.07", "S -1.66 -1.13 -1.28", "Pt -3.57 4.08 -0.11", "S -1.79 2.94 1.07", "S -4.18 2.41 -1.71", "Pt 0.08 -2.01 0.03", "S 1.79 -3.02 1.34", "S 0.02 -4.13 -1.19", "Pt 1.78 0.94 0.03", "S 3.51 -0.04 1.34", "S 1.81 -1.05 -1.17", "Pt -0.01 4.05 -0.05", "S 1.71 3.00 1.27", "S 0.15 2.00 -1.28", "S -1.76 5.09 -1.31", "Pt 3.56 -2.06 0.07", "S 3.59 2.05 -1.19", "Pt -5.32 1.05 -0.11", "S -3.44 0.08 1.07", "S -5.29 -1.02 -1.31", "S -5.29 3.05 1.19", "Pt -3.51 -2.02 -0.05", "S -1.74 -2.98 1.27", "S -3.50 -4.08 -1.22"]}, "notes_on_the_results": {"doubts": ["The finer k-mesh moved r²SCAN+rVV10's binding energy from 2.93 to 3.23 eV, so it probably depends on the cell's size too.", "The finer k-mesh moved r²SCAN+rVV10's barrier from 2.90 to 3.15 eV, so it probably depends on the cell's size too."]}, "run_times": ["relaxation with r²SCAN+rVV10 in our DFT code (3 atoms): 8 s on 8 vCPUs (AMD EPYC).", "starting structures, relaxed by the learned potential PET-MAD-S 1.6 (47 atoms): 30 s on 4 vCPUs (AMD EPYC).", "r²SCAN+rVV10 relaxations in our DFT code, with searches for lower electronic states, 20 runs (47 to 48 atoms): 68 to 956 s each on 16 vCPUs (AMD EPYC, Intel Xeon).", "a search for resting places and paths, by the learned potential PET-MAD-S 1.6 (48 atoms): 362 s on 8 vCPUs (Intel Xeon).", "r²SCAN+rVV10 climbing elastic band in our DFT code, with a search for lower electronic states at its top (48 atoms): 2,772 s on 16 vCPUs (Intel Xeon).", "single points in our DFT code, with searches for lower electronic states, by r²SCAN+rVV10, rev-vdW-DF2, RPBE, 5 runs (1 to 48 atoms): 103 to 723 s each on 16 vCPUs (AMD EPYC).", "HSE06+rVV10 single point in our DFT code, started from r²SCAN+rVV10's, with searches for lower electronic states, 3 runs (48 atoms): 40 to 84 s each on one H100.", "single points in our DFT code, with searches for lower electronic states, by r²SCAN+rVV10 (47 atoms): 303 s on 16 vCPUs (AMD EPYC).", "HSE06+rVV10 single point in our DFT code, started from r²SCAN+rVV10's, with searches for lower electronic states, 2 runs (1 to 47 atoms): 13 to 29 s each on one H200.", "r²SCAN+rVV10 relaxation of the solid metal in our DFT code (2 atoms): 45 s on 8 vCPUs (Intel Xeon)."]}